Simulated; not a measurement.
{"title": "A matched pair for the selective deposition of Mo: Mo(NtBu)₂(NMe₂)₂, with butanal as the inhibitor, on Mo(110) and on SiO₂", "precursor": "Mo(NtBu)₂(NMe₂)₂ [bis(tert-butylimido)bis(dimethylamido)molybdenum]", "inhibitor": "butanal", "co-reactant": "H₂ [hydrogen]", "series": ["Selective deposition: each precursor, after butanal, on two surfaces. The first is bare Mo(110), and the second is amorphous SiO₂ with 4.1 OH per nm²", "Selective deposition: Mo(NtBu)₂(NMe₂)₂ [bis(tert-butylimido)bis(dimethylamido)molybdenum], after each inhibitor, on two surfaces. The first is bare Mo(110), and the second is amorphous SiO₂ with 4.1 OH per nm²"], "method": "Plane-wave PAW DFT, on periodic slabs. Learned potentials quenched any glass and proposed the poses and paths, and r²SCAN+rVV10 refined the lowest, so it gives the structures, bond lengths and charges. The other functionals' energies are single points on those structures, with hybrids only where the slab has a gap. A lower pose or path may exist, and only a few sorts of first reaction were searched. On a layer those were up to three sorts at what is left of the surface, and one attack on the inhibitor.", "known_errors": "Such calculations failed our test of whether they predict a measured selectivity. A kinetic rule, which we fixed beforehand, turned their energies into a call of growth on one surface, on the other, or with no selectivity. It was right for 22 of 50 published cases (44%), where always saying “no selectivity” is right for 25. Of the 25 selective cases it got 6 and had 3 backwards, and it called 9 of the other 25 selective. Where all the functionals agreed it was right for 19 of 38. On 24 further cases it got 11, as does that same guess. This tests the slabs, the energies and that rule together, and says nothing of any one energy's accuracy. The simpler comparisons of rates that are given here weren't tested themselves, and neither they nor the methods' agreement should be read as a forecast of whether or where a film grows. Each surface is one small, ideal patch, which is taken to stay as it is. A rate is that of the most reactive site that was found, however scarce, so a face with few such sites can seem as reactive as one with many. Steps, grain boundaries, dirt, later reactions, the precursor's decomposition in the gas and the growth of nuclei are left out, so a ratio of first steps' rates isn't a film's selectivity. This method's transition states missed our check against measurements: r²SCAN+rVV10 put 18 of 19, mostly of small molecules on silicon and metals, lower against the gas than experiments do, and was off by 0.38 eV on average (76% of their mean size, or 3.7 decades in a rate at 250 °C), and rev-vdW-DF2 by 0.30 eV (59%). A second check judged r²SCAN+rVV10's mean errors by pass marks that we fixed beforehand. Its measurements are mostly of small molecules, and its desorptions mostly of weakly bound ones, near 200 K. The 55 free-energy barriers to desorption from metals were 22% off, mostly too high, which passes, but is no better than guessing one value for all (rev-vdW-DF2 was 30% off, mostly too low, and misses). Without Au and Ag r²SCAN+rVV10's error is 32%, which would miss. The 31 on bare oxides and graphite were 18% off, which passes (rev-vdW-DF2 was 29% off, and misses). The 20 prefactors of desorption were 1.5 decades off, mostly too high, which only just passes, but is no better than guessing one value for all. The 16 free-energy barriers to a first reaction on metals were 26% off, mostly too low, which misses (rev-vdW-DF2 was 26% off, mostly too low, and misses). The 14 free-energy barriers to a layer's decomposition on metals were 51% off, mostly too high, which misses, and is no better than guessing one value for all (rev-vdW-DF2 was 50% off, and misses). The worst was four times too high, in a perfect layer that left its fragments no free site, and 3 more layers gave no value. The 10 chances that a precursor reacts at a collision were 4.2 decades off, too high in 8, which misses, and is no better than guessing one value for all (rev-vdW-DF2 was 4.0 decades off, too high in 8, and misses). About half of those references are our estimates from the dose that saturates a face, whereas the calculation is for its best site. The 12 chances that H₂ or CH₄ reacts at a collision with a metal were 1.6 decades off, too high in 12, which passes (rev-vdW-DF2 was 1.0 decades off, too high in 10, and passes). The 43 full layers' densities were 27% off, which misses. On metals the outcome was right for 42 of 43 molecules that react on heating, and 18 of 27 that leave whole, which misses. Another 5 of its slowest cases hadn't ended. No rate was checked for a precursor of Mo, Ru or Hf, on a native oxide, or for any precursor on a layer. The SiO₂ slab isn't in its lowest form. The values here count from the slab as it was prepared, unless they say otherwise.", "definitions": "Energies are electronic ones, in eV, with no zero-point term. A binding energy, a top and a reaction energy count from the surface and the molecule apart, and are negative where they lie lower. A reaction's top is its highest saddle, or what stands in for one, and its products may lie higher still. Its barrier is that top above the whole molecule's bound state, as it's given. No barrier was searched between that state and the gas or a path's start, so the desorption barrier is taken as the binding's size. A reaction's values are those of the site where its path was followed, and its product may lie lower at another. A table of the fastest reaction's rates takes each method's own fastest at each temperature. But on a layer each reaction's way in from the gas was followed too, and gives the top where it's the harder step. A layer's loss counts from the intact layer, with any co-reactant apart. It's that of one of the better-held molecules, so a weaker one may go sooner, and the last ones later. A method that has no value for it is given r²SCAN+rVV10's in the fates. Those and the uptakes are a freshly dosed layer's, before any co-reactant. A star marks what is bound to the surface, and ·H a molecule or ligand that has taken up a hydrogen.", "rates": {"about": "Rates are by transition-state theory, from each named method's energies on r²SCAN+rVV10's structures, with a value for each temperature. The spread is the range of the methods' logarithms. rev-vdW-DF2 and optB88-vdW are close kin, so their agreement shows little. Gases are ideal, with their translation, rigid rotation, symmetry number and spin. Calculated vibrations are r²SCAN+rVV10's harmonic ones, of the whole molecule and of the surface's light atoms that it engages. A small imaginary one counts as real, and any under 50 cm⁻¹ is raised to that. Estimated vibrations come from a rule of ours, which turns a gas's rigid motions into soft vibrations and is fitted to calculated ones, so their prefactors are only typical ones. On 919 calculated states, most of them outside that fit, it misses the free energy's thermal part by 12% on average (about 13-fold in a rate at 280 °C), and by far more with bulky ligands, so it's shifted to match a like calculated state where there is one. For a bulky precursor that is bonded or reacting on an insulator's layer, that shift instead comes from fits of ours to how tightly its structure is held, made on about 4,000 calculated states. With each face left out in turn, they miss those states' thermal part by 5% on average (about threefold in a rate at 250 °C). They're less sure in the most crowded states, and at a top that is no saddle. On a conductor's layer the same fits are used, and are less sure, since they were made on insulators. They're corrected there by half of their mean miss on the clean face, for that precursor or else for others. Every site is taken to cover 0.2 nm², to match the calculated one, to ignore its neighbours and to trap each molecule that strikes it while it's empty. Desorption follows from that by detailed balance. “At once” marks a constant over kT/h, about 10¹³ s⁻¹, where this theory fails and no spread is given. A reaction's rate is how fast an unreacted site is converted for good, if that were its only reaction. A product can fall back until its by-product leaves, or until a further step uses it up, which is assumed to take a second. Only the time that a site spends unreacted is counted, so a rate can exceed that step's. A reaction with no barrier, whose product lies below the bound molecule, is taken straight from the gas, with no wait as that molecule, so its rate is an upper limit. A layer's group that leaves as a molecule counts as lost only once it's in the gas. An H atom that splits off an arriving molecule on a metal is assumed not to return. The rate includes the wait for a molecule, so it can't exceed the collisions, and methods that all reach that limit may still differ on the barrier. Tunnelling, other conformers and a weakly bound molecule's free gliding are left out, so the spread isn't the whole error. These are single steps on an ideal face, and not rates of growth.", "celsius": [150, 250, 350], "pressures_Pa": {"precursor": 10, "inhibitor": 100, "co-reactant": 100}}, "surfaces": {"Mo(110)": {"is": "bare Mo(110)", "work_function_eV": {"r²SCAN+rVV10": 4.75}}, "SiO₂": {"is": "amorphous SiO₂ with 4.1 OH per nm²", "note": "This is one patch of 1.5 nm² of one glass, whose sites differ from each other and from other patches'. It has strained small rings, and hollows about 5 Å deep.", "slab's_band_edges_from_the_vacuum_eV": {"r²SCAN+rVV10": {"highest_filled": -8.15, "lowest_empty": -1.93}, "HSE06-D3(BJ)": {"highest_filled": -9.09, "lowest_empty": -1.75}}}}, "precursor_on_the_clean_surfaces": {"Mo(110)": {"cell": "1.54 nm², 88 atoms before the gas, 3×3 k-points and 510 eV", "whole_molecule": {"held_by": "4 bonds between its N and the face's Mo and 4 bonds between its Mo and the face's Mo", "shortest_distances_Å": {"its N to the face's Mo": 1.97, "its Mo to the face's Mo": 2.65}, "its_most_stretched_bond": "Mo–N, by 18%", "bader_charge_of_the_bound_molecule_e": -1.7, "binding_energy_eV": {"r²SCAN+rVV10": -5.3, "rev-vdW-DF2": -4.66, "optB88-vdW": -4.65, "spread": "0.65 eV (12%)"}, "vibrations": "calculated", "desorption": {"log10_prefactor_per_second_at_250_C": 24.0, "log10_rate_constant_per_second": {"r²SCAN+rVV10": [-39.7, -27.5, -19.2], "rev-vdW-DF2": [-32.1, -21.3, -14.1], "optB88-vdW": [-31.9, -21.2, -14.0], "spread": [7.8, 6.3, 5.2]}}}, "fastest_reaction_by_r²SCAN+rVV10_at_250_C": {"equation": "Mo(NtBu)₂(NMe₂)₂ → Mo(NtBu)(NMe₂)₂* + NtBu*", "sort": "scission of its Mo–NtBu bond", "lengths_at_its_top_Å": {"Mo–N, parting": 3.67}, "bader_charge_of_the_gas's_atoms_at_its_end_e": -1.91, "reaction_energy_eV": {"r²SCAN+rVV10": -6.19, "rev-vdW-DF2": -5.48, "optB88-vdW": -5.5, "spread": "0.71 eV (11%)"}, "vibrations": "calculated", "log10_prefactor_per_second_at_250_C": 13.8}, "other_reactions": [{"equation": "Mo(NtBu)₂(NMe₂)₂ → Mo(NtBu)₂(NMe₂)* + NMe₂*", "doubts": ["Some of these results are doubtful; see the notes after them."], "r²SCAN+rVV10": {"reaction_energy_eV": -5.79}, "notes_on_the_results": {"doubts": ["Its reaction energy is that of a lower form of the product, to which no way was calculated."]}}, {"equation": "Mo(NtBu)₂(NMe₂)₂ → C₁₂H₂₉MoN₄* + H*, by C–H scission", "doubts": ["Some of these results are doubtful; see the notes after them."], "r²SCAN+rVV10": {"reaction_energy_eV": -6.25}, "notes_on_the_results": {"doubts": ["Another proposed path, which might be lower, came to nothing in DFT.", "Its reaction energy is that of a lower form of the product, to which no way was calculated."]}}]}, "SiO₂": {"cell": "1.45 nm², 101 atoms before the gas, 1×1 k-points and 540 eV", "whole_molecule": {"held_by": "2 hydrogen bonds between its N and the face's H", "shortest_distances_Å": {"its N to the face's H": 1.77}, "bader_charge_of_the_bound_molecule_e": 0.15, "binding_energy_eV": {"r²SCAN+rVV10": -1.36, "rev-vdW-DF2": -1.24, "optB88-vdW": -1.6, "HSE06-D3(BJ)": -1.43, "ωB97M-V": -1.3, "spread": "0.36 eV (26%)"}, "vibrations": "calculated", "desorption": {"log10_prefactor_per_second_at_250_C": 21.2, "log10_rate_constant_per_second": {"r²SCAN+rVV10": [6.0, 8.9, 10.9], "rev-vdW-DF2": [7.5, 10.1, 11.9], "optB88-vdW": [3.1, 6.6, 8.9], "HSE06-D3(BJ)": [5.2, 8.3, 10.3], "ωB97M-V": [6.7, 9.5, 11.4], "spread": [4.4, 3.5, 3.0]}}}, "fastest_reaction_by_r²SCAN+rVV10_at_250_C": {"equation": "O–H* + Mo(NtBu)₂(NMe₂)₂ → O–Mo(NtBu)₂(NMe₂)* + HNMe₂", "doubts": ["Some of these results are doubtful; see the notes after them."], "sort": "exchange of its NMe₂ with the face's O–H", "reaction_energy_with_the_by_product_in_the_gas_eV": {"r²SCAN+rVV10": -1.48, "rev-vdW-DF2": -1.34, "optB88-vdW": -1.65, "HSE06-D3(BJ)": -1.62, "ωB97M-V": -1.53, "spread": "0.31 eV (21%)"}, "desorption_barrier_of_the_by_product_eV": {"r²SCAN+rVV10": 0.76, "rev-vdW-DF2": 0.64, "optB88-vdW": 0.73, "HSE06-D3(BJ)": 0.6, "ωB97M-V": 0.75, "spread": "0.16 eV (21%)"}, "vibrations": "calculated", "notes_on_the_results": {"doubts": ["No barrier was found on the path to its product, so its rate is an upper limit."]}}, "other_reactions": [{"equation": "O–H* + Mo(NtBu)₂(NMe₂)₂ → O–Mo(NtBu)(NHtBu)(NMe₂)₂*", "doubts": ["Some of these results are doubtful; see the notes after them."], "r²SCAN+rVV10": {"reaction_energy_eV": -1.75}, "notes_on_the_results": {"doubts": ["At 250 °C its product mostly falls back.", "Another proposed path, which might be lower, came to nothing in DFT."]}}]}}, "inhibitor_on_the_clean_surfaces": {"Mo(110)": {"cell": "1.12 nm², 64 atoms before the gas, 3×3 k-points and 540 eV", "whole_molecule": {"held_by": "2 bonds between its O and the face's Mo and 4 bonds between its C and the face's Mo", "shortest_distances_Å": {"its O to the face's Mo": 2.08, "its C to the face's Mo": 2.26}, "its_most_stretched_bond": "C–O, by 18%", "bader_charge_of_the_bound_molecule_e": -1.02, "binding_energy_eV": {"r²SCAN+rVV10": -2.6, "rev-vdW-DF2": -2.31, "optB88-vdW": -2.25, "spread": "0.35 eV (13%)"}, "vibrations": "calculated", "desorption": {"log10_prefactor_per_second_at_250_C": 18.7, "log10_rate_constant_per_second": {"r²SCAN+rVV10": [-12.1, -6.2, -2.2], "rev-vdW-DF2": [-8.6, -3.4, 0.1], "optB88-vdW": [-8.0, -2.9, 0.6], "spread": [4.1, 3.3, 2.8]}}}, "fastest_reaction_by_r²SCAN+rVV10_at_250_C": {"equation": "butanal → C₄H₇O* + H*, by C–H scission", "doubts": ["Some of these results are doubtful; see the notes after them."], "sort": "scission of one of its C–H bonds", "lengths_at_its_top_Å": {"C–H, parting": 1.58}, "bader_charge_of_the_gas's_atoms_at_its_end_e": -1.55, "vibrations": "calculated", "log10_prefactor_per_second_at_250_C": 13.1, "notes_on_the_results": {"doubts": ["By r²SCAN+rVV10 at 250 °C its H could return within a second, so its rate holds only if that H is carried off."]}}}, "SiO₂": {"cell": "1.45 nm², 101 atoms before the gas, 1×1 k-points and 540 eV", "whole_molecule": {"held_by": "2 hydrogen bonds between its O and the face's H", "shortest_distances_Å": {"its O to the face's H": 1.8}, "bader_charge_of_the_bound_molecule_e": 0.05, "binding_energy_eV": {"r²SCAN+rVV10": -1.19, "rev-vdW-DF2": -1.14, "optB88-vdW": -1.36, "HSE06-D3(BJ)": -1.23, "ωB97M-V": -1.19, "spread": "0.22 eV (18%)"}, "vibrations": "calculated", "desorption": {"log10_prefactor_per_second_at_250_C": 18.0, "log10_rate_constant_per_second": {"r²SCAN+rVV10": [5.1, 7.6, 9.2], "rev-vdW-DF2": [5.7, 8.1, 9.6], "optB88-vdW": [3.0, 5.9, 7.8], "HSE06-D3(BJ)": [4.6, 7.2, 8.9], "ωB97M-V": [5.1, 7.6, 9.2], "spread": [2.7, 2.2, 1.8]}}}, "fastest_reaction_by_r²SCAN+rVV10_at_250_C": {"equation": "O–H* + butanal → O–(butanal·H)*", "doubts": ["Some of these results are doubtful; see the notes after them."], "sort": "addition of the face's O–H across its C=O bond", "lengths_at_its_top_Å": {"O–H, parting": 1.63, "H–O, forming": 1.02, "C–O, forming": 2.07}, "bader_charge_of_the_gas's_atoms_at_its_end_e": -0.03, "vibrations": "calculated", "log10_prefactor_per_second_at_250_C": 12.4, "notes_on_the_results": {"doubts": ["By r²SCAN+rVV10 at 250 °C its product mostly falls back, so its rate rests on the assumed further step, and would be higher if that is quicker."]}}, "other_reactions": [{"equation": "butanal → C₄H₈O*, with new covalent bonds"}]}}, "inhibitor_layers": {"Mo(110)": {"form": "a layer of C₄H₇O from butanal, held by O–Mo and C–Mo bonds (butanal → C₄H₇O* + ½ H₂)", "molecules_in_the_cell": 9, "molecules_per_nm2": 5.9, "height_Å": 5.9, "bonds_to_the_face": {"C–Mo": {"for_each_molecule": 2.0, "mean_Å": 2.39}, "O–Mo": {"for_each_molecule": 2.4, "mean_Å": 2.19}}, "share_of_the_face_hidden_from_above": 1.0, "widest_opening_from_above_Å": 0.3, "widest_opening_with_one_missing_Å": 0.4, "energy_of_adding_the_first_eV": {"r²SCAN+rVV10": -2.38, "rev-vdW-DF2": -2.19, "optB88-vdW": -2.13, "spread": "0.25 eV (11%)"}, "loss_by_H₂": {"equation": "C₄H₇O* + H₂ → butanal + H*", "doubts": ["Some of these results are doubtful; see the notes after them."], "reaction_energy_with_the_by_product_in_the_gas_eV": {"r²SCAN+rVV10": 0.95, "rev-vdW-DF2": 0.86, "optB88-vdW": 1.01, "spread": "0.15 eV (16%)"}, "vibrations": "calculated", "log10_rate_per_molecule_per_second": {"r²SCAN+rVV10": [-5.8, -3.7, -2.4], "rev-vdW-DF2": [-6.8, -4.6, -3.1], "optB88-vdW": [-5.5, -3.6, -2.2], "spread": [1.3, 1.0, 0.9]}, "notes_on_the_results": {"doubts": ["Its saddle is very loose, or another motion's.", "This is of H₂'s binding. No bound state of the whole molecule was found.", "The layer is crowded, in that its weakest molecule gains 1.8 eV less than a lone one in r²SCAN+rVV10. Any one molecule's loss can relieve that, so a fast loss may only thin the layer."]}}}, "SiO₂": {"no_layer": "No layer was built, since by r²SCAN+rVV10 the whole molecule leaves within a second even at 100 °C, and no reaction that was found would leave a lasting product within an hour at 1 kPa and up to 400 °C."}}, "precursor_on_a_full_layer": {"Mo(110)": {"cell": "1.54 nm², with 196 atoms in the slab and its layer, 2×2 k-points and a cutoff of 540 eV", "not_searched": ["The clean face's reaction Mo(NtBu)₂(NMe₂)₂ → C₁₂H₂₉MoN₄* + H*, by C–H scission wasn't searched here."], "whole_molecule": {"held_by": "no bond or hydrogen bond, going by distances", "shortest_distances_Å": {"its H to an inhibitor's H": 2.28}, "height_of_its_Mo_above_the_undisturbed_layer's_highest_heavy_atom_Å": 3.2, "bader_charge_of_the_bound_molecule_e": 0.01, "binding_energy_eV": {"r²SCAN+rVV10": -0.7, "rev-vdW-DF2": -0.61, "optB88-vdW": -0.94, "spread": "0.33 eV (47%)"}, "vibrations": "estimated", "desorption": {"log10_rate_constant_per_second": {"r²SCAN+rVV10": [12.7, "at once", "at once"], "rev-vdW-DF2": ["at once", "at once", "at once"], "optB88-vdW": [9.9, 11.8, 13.0]}}}}}, "precursor_on_a_layer_with_one_molecule_missing": {"Mo(110)": {"cell": "1.54 nm², with 184 atoms in the slab and its layer, 2×2 k-points and a cutoff of 540 eV", "not_searched": ["The clean face's reaction Mo(NtBu)₂(NMe₂)₂ → C₁₂H₂₉MoN₄* + H*, by C–H scission wasn't searched here."], "whole_molecule": {"held_by": "no bond or hydrogen bond, going by distances", "shortest_distances_Å": {"its H to an inhibitor's H": 2.19}, "height_of_its_Mo_above_the_undisturbed_layer's_highest_heavy_atom_Å": 3.1, "bader_charge_of_the_bound_molecule_e": 0.01, "binding_energy_eV": {"r²SCAN+rVV10": -0.74, "rev-vdW-DF2": -0.63, "optB88-vdW": -1.02, "spread": "0.39 eV (53%)"}, "vibrations": "estimated", "desorption": {"log10_rate_constant_per_second": {"r²SCAN+rVV10": [12.3, "at once", "at once"], "rev-vdW-DF2": ["at once", "at once", "at once"], "optB88-vdW": [8.9, 11.0, 12.4]}}}}}, "comparison": {"about": "These are calculated steps on ideal slabs, and no forecast of whether or where a film grows, even where the methods agree. A rule that we built on such steps called 22 of 50 published cases of selective deposition rightly (44%), where always saying “no selectivity” gets 25. What follows comes from the same states as the rates above. The precursor's uptake is how often an empty site gains it for at least a second. Where the bound molecule stays that long, every collision is assumed to count, less any that a calculated saddle before that state turns back. Otherwise it's the collisions times the chance of its likeliest reaction that leaves its central atom there. It has a range where a product can fall back or carry that atom off, or where the whole molecule, if it ignored its neighbours, would fill most sites but leaves within a second, as the further step that uses that state up takes a second or no time. Where r²SCAN+rVV10 has a by-product leave within that second, its calculated exit is the further step, and gives no range. By our own criterion the inhibitor stays where a lone molecule takes the layer's form within 100 s at 100 Pa, and then can't return to the gas within a second. A form that loses an H to a metal, or an acidic one to a bare metallic nitride's N or a metal's adsorbed O (whose hop to the metal is assumed), stays instead unless it's over 0.2 eV uphill in free energy, with that H adsorbed or gone as H₂ at 0.1 Pa, and always where we lack the H's energy. The layer is then taken to be complete, unless heat removes one of its molecules, or takes one over the top of a scission on a metal (other than a β hydrogen's), within a second, which may only thin it, and the precursor then has no rate. Nor has it where a form that wouldn't last crosses such a top, or loses one of two fragments other than H, sooner than it returns to the gas. Otherwise, where no form stays the surface is taken to be clean, though a few molecules may still break there, and where only another form does, whose layer wasn't calculated, the precursor has no rate. A layer is full by our own cut-off on what a further molecule gains, and a missing molecule's site is as it was before the inhibitor came. Further bonds, cross-links and reactions of a molecule's leftover ligands are left out, and only a few sorts of loss were searched. A form that has given off a by-product is assumed not to return, though on a hydroxylated oxide it might, by taking a neighbouring OH's proton.", "the_inhibitor's_fate": {"Mo(110)": {"note": "These leave out its decomposition, which has no calculated rate.", "r²SCAN+rVV10": ["stays unless it decomposes", "stays unless it decomposes", "stays but may not fill its layer"], "rev-vdW-DF2": ["stays but may not fill its layer", "stays but may not fill its layer", "stays but may not fill its layer"], "optB88-vdW": ["stays unless it decomposes", "stays but may not fill its layer", "stays but may not fill its layer"]}, "SiO₂": {"r²SCAN+rVV10": ["reacts too slowly to stay", "reacts too slowly to stay", "reacts too slowly to stay"], "rev-vdW-DF2": ["reacts too slowly to stay", "reacts too slowly to stay", "reacts too slowly to stay"], "optB88-vdW": ["reacts too slowly to stay", "reacts too slowly to stay", "reacts too slowly to stay"], "HSE06-D3(BJ)": ["reacts too slowly to stay", "reacts too slowly to stay", "reacts too slowly to stay"], "ωB97M-V": ["reacts too slowly to stay", "reacts too slowly to stay", "reacts too slowly to stay"]}}, "log10_of_the_precursor's_uptake_on_Mo(110)_over_that_on_SiO₂": {"without the inhibitor": {"r²SCAN+rVV10": [0.0, 0.0, 0.0], "rev-vdW-DF2": [0.0, 0.0, 0.0], "optB88-vdW": [0.0, 0.0, 0.0], "spread": [0.0, 0.0, 0.0]}}, "at_250_C": {"the inhibitor": "By r²SCAN+rVV10, on Mo(110) the inhibitor stays unless it decomposes, and on SiO₂ it reacts too slowly to stay. On Mo(110) no rate is given for the layer's loss by heat. The film's own surface is like Mo(110), so in this model further doses of the inhibitor would fare on the film as they do there.", "without the inhibitor": "By r²SCAN+rVV10, on Mo(110) the precursor binds by 5.3 eV and stays, and is assumed to be taken up at every collision, which is an upper limit, as any barrier on its way in is left out. On SiO₂ the precursor is taken up by reacting (O–H* + Mo(NtBu)₂(NMe₂)₂ → O–Mo(NtBu)₂(NMe₂)* + HNMe₂), at about 10^4 s⁻¹. On SiO₂ DFT didn't search for a barrier on the way to that path's start, so the rate may be too high. Its calculated uptake is within tenfold on the two by all 3 methods. It's over 1 s⁻¹ on both by all 3 methods."}}}